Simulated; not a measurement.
{"formula": "Ti2AuSn", "space_group": "I4/mmm", "property": "magnetic moments under pressure", "method": {"name": "r²SCAN, from cells of slightly less and more volume with the shape and atoms relaxed, at 0 K", "program": "dft", "known_error": "In our tests of r²SCAN on three strongly magnetic metals, the net moment's fall with pressure was within 12% of the measured one in two of them, but three times too small in YFe₂, and in 29 crystals whose d ln m/d ln V was 1 or more, another meta-GGA found no magnetic order in half, and typically differed by a factor of two in the rest."}, "notes": ["The values leave out spin–orbit coupling.", "The remaining notes are on the crystal's structure and ground state.", "r²SCAN can give a metal moments that are too large, or that the real one lacks, and can choose the wrong order."], "values": {"log_moment_slope_with_log_volume": 0.71, "hydrostatic_bulk_modulus_GPa": 129}, "structure": {"cell": {"a": 4.112, "c": 8.497}, "sites": [["Ti", "4d", 0, 0.5, 0.25], ["Au", "2a", 0, 0, 0], ["Sn", "2b", 0, 0, 0.5]], "relaxed_in": "r²SCAN", "starting_structure": "a calculated one from the Alexandria database"}, "ground_state": {"method": "r²SCAN", "program": "dft", "energy_above_hull_meV_per_atom": 0, "magnetic_order": "antiferromagnetic"}, "notes_on_the_results": {"notes": ["With 2% less and more volume (steps of 0.02 in ln V), and the shape and atoms relaxed, in the same magnetic order, the pressure changes by +2.71 and −2.46 GPa, which is a bulk modulus of 129 GPa. Each 1% of volume changes a by 0.34% and c by 0.33%.", "The integral of the spin density's size, which is 0.67 μB per atom, changes by −1.37% when squeezed and by +1.48% when stretched, so d ln m/d ln V is 0.71."]}, "run_times": {"this_property": ["r²SCAN relaxation in a fixed cell, 5 runs (8 atoms, 576 k-points, spin-polarised, 1 step): 13 to 16 s each on 16 vCPUs (AMD EPYC), summing to 71 s."]}}